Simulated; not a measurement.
{"formula": "Cu2HfTeS2", "space_group": "C2/m", "property": "relaxed structure and formation energy", "method": {"name": "r²SCAN", "program": "dft", "known_error": "On compounds other than oxides and halides in our tests, it missed measured formation enthalpies by 0.06 eV per atom and volumes by 1.6% on average. Its competing phases and elements may have used any of our builds. Put on one zero, their energies agreed within 0.13 meV per atom in nine of ten, but about one magnetic run in fifty ended in another state."}, "notes": ["A learned potential took the relaxation's first steps, and DFT finished it. No distortion of lower symmetry was looked for, except any that an order of spins or orbitals brings, so the crystal may be unstable against one.", "The values with spin–orbit coupling rest on a further run, with no atom moved. All the others leave it out.", "The hull is built from a list of measured and predicted phases of these elements, in the same method. Most of those were relaxed by a learned potential and then loosely by DFT, which in a few left the potential's cell as it was.", "In our tests the cohesive energies of 22 transition metals missed by 0.4 eV per atom on average, and a compound carries its elements' errors in proportion.", "A label such as Cu1 counts that element's sites, in the structure's order.", "Our list of phases has no other structure of this formula, so none was compared.", "r²SCAN puts Cu's and Ag's filled d levels too high, so such a compound's gap is typically 0.6 to 1.1 eV too narrow, and can close."], "caution": "Some of these results are doubtful; see the notes after them.", "structure": {"cell": {"a": 19.362, "b": 3.878, "c": 7.301, "beta": 101.92}, "sites": [["Cu", "4i", 0.0454, 0, 0.1631], ["Cu", "4i", 0.2908, 0, 0.5762], ["Hf", "4i", 0.3617, 0, 0.9585], ["Te", "4i", 0.2529, 0, 0.2188], ["S", "4i", 0.0773, 0, 0.8623], ["S", "4i", 0.4115, 0, 0.6828]], "relaxed_in": "r²SCAN", "before_relaxation": {"source": "a calculated one from the Open Quantum Materials Database", "space_group": "C2/m", "cell": {"a": 19.211, "b": 3.885, "c": 7.205, "beta": 99.72}, "sites": [["Cu", "4i", 0.0437, 0, 0.1705], ["Cu", "4i", 0.2934, 0, 0.5723], ["Hf", "4i", 0.3624, 0, 0.9532], ["Te", "4i", 0.2514, 0, 0.2151], ["S", "4i", 0.08, 0, 0.8635], ["S", "4i", 0.4148, 0, 0.6708]]}}, "values": {"formation_energy_eV_per_atom": -0.859, "energy_above_hull_meV_per_atom": 80, "cohesive_energy_eV_per_atom": 4.58, "band_gap_eV": 0.48, "gap_is_direct": false, "least_direct_gap_eV": 0.72, "density_g_per_cm3": 6.16, "volume_Å3_per_atom": 22.35, "magnetic_order": "none", "formation_energy_with_spin_orbit_eV_per_atom": -0.854, "band_gap_with_spin_orbit_eV": 0.44, "least_direct_gap_with_spin_orbit_eV": 0.67, "dimensions_of_bonding": 3, "is_polar": false, "nearest_neighbours_Å": {"Cu–S": 2.31, "Hf–S": 2.41, "Cu–Te": 2.56}, "neighbours": {"Cu1": "4 S (2 at 2.31, 1 at 2.34 and 1 at 2.40 Å), 1 Cu at 2.65 Å and 2 Hf at 2.91 Å [CuS₄ tetrahedron, angles 107 to 114°]", "Cu2": "1 S at 2.31 Å, 3 Te (1 at 2.56 and 2 at 2.69 Å), 2 Cu at 2.60 Å and 1 Hf at 2.84 Å [CuSTe₃ tetrahedron, angles 92 to 121°]", "Hf": "3 S (1 at 2.41 and 2 at 2.50 Å), 3 Cu (1 at 2.84 and 2 at 2.91 Å) and 3 Te (2 at 3.03 and 1 at 3.11 Å) [HfS₃Te₃ octahedron, angles 74 to 102°]", "Te": "3 Cu (1 at 2.56 and 2 at 2.69 Å) and 3 Hf (2 at 3.03 and 1 at 3.11 Å)", "S1": "2 Cu at 2.34 and 2.40 Å and 2 Hf at 2.50 Å", "S2": "3 Cu at 2.31 Å and 1 Hf at 2.41 Å"}, "shortest_distances_of_other_pairs_Å": {"Hf–Hf": 3.88}, "lowest_mixture_of_other_formulas": [{"formula": "HfS2", "space_group": "P-3m1", "share_of_atoms": 0.5, "formation_energy_eV_per_atom": -1.804, "structure_is_from": "the Materials Project"}, {"formula": "Cu7Te4", "space_group": "P-3m1", "share_of_atoms": 0.458, "formation_energy_eV_per_atom": -0.081, "structure_is_from": "OQMD"}, {"formula": "Cu", "share_of_atoms": 0.042}], "energy_above_that_mixture_meV_per_atom": 80}, "notes_on_the_results": {"notes": ["With a gap as narrow as this crystal's, r²SCAN can put the wrong valley lowest, as it does in Ge.", "Through its 4 S, Cu1 shares edges with 1 Cu and 2 Hf, and corners with 4 Cu (Cu–S–Cu 114°) and 2 Hf. Through its 3 Te and 1 S, Cu2 shares a face with 1 Hf, edges with 2 Cu, and corners with 4 Cu (Cu–S/Te–Cu 92 to 114°) and 7 Hf. Through its 3 Te and 3 S, Hf shares a face with 1 Cu, edges with 2 Cu and 4 Hf, and corners with 9 Cu.", "The formation energy is relative to fcc Cu, hcp Hf, trigonal Te and orthorhombic S₈.", "No moments survive from a start with parallel spins.", "The band gap is indirect, from Γ to the zone-boundary point k = (0, 0, 0.5). The least direct gap lies at a point near k = (0.5, 0, 0.06). Here k is in the reciprocal axes of the conventional cell."]}, "run_times": {"relaxation_and_ground_state": ["The learned potential PET-MAD, first guess at the structure, which DFT may not use (12 atoms): 16 s on 4 vCPUs (AMD EPYC).", "r²SCAN single point, 4 runs (12 atoms): from 16 s (60 k-points) to 43 s (150 k-points) on 4 vCPUs (Intel Xeon), summing to 2.0 min.", "r²SCAN relaxation (12 atoms, 80 k-points, 6 steps): 16 s on 16 vCPUs (Intel Xeon).", "r²SCAN single point with band energies (12 atoms, 96 k-points, bands at 139 k-points): 32 s on 16 vCPUs (Intel Xeon).", "r²SCAN single point with band energies, 3 runs (12 atoms, 96 k-points): from 24 s (bands at 10 k-points) to 29 s (bands at 30 k-points) on 4 vCPUs (Intel Xeon), summing to 80 s.", "r²SCAN+SOC single point with band energies (12 atoms, 60 k-points, bands at 12 k-points): 15 s on 16 vCPUs (Intel Xeon).", "Together these used 31 vCPU-minutes."]}}